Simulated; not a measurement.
{"formula": "Cu2NiTi3S8", "space_group": "R-3m", "property": "magnetic moments under pressure", "method": {"name": "r²SCAN, from cells of slightly less and more volume with the shape and atoms relaxed, at 0 K", "program": "dft", "known_error": "In our tests of r²SCAN on three strongly magnetic metals, the net moment's fall with pressure was within 12% of the measured one in two of them, but three times too small in YFe₂, and in 29 crystals whose d ln m/d ln V was 1 or more, another meta-GGA found no magnetic order in half, and typically differed by a factor of two in the rest."}, "notes": ["The remaining notes are on the crystal's structure and ground state.", "r²SCAN can give a metal moments that are too large, or that the real one lacks, and can choose the wrong order."], "caution": "The crystal's structure or ground state is in some doubt; see the notes after the results.", "values": {"log_moment_slope_with_log_volume": 0.48, "hydrostatic_bulk_modulus_GPa": 96.9}, "structure": {"cell": {"a": 7.004, "c": 17.335}, "sites": [["Cu", "6c", 0, 0, 0.3774], ["Ni", "3a", 0, 0, 0], ["Ti", "9d", 0.5, 0, 0.5], ["S", "6c", 0, 0, 0.2466], ["S", "18h", 0.1576, 0.8424, 0.085]], "relaxed_in": "r²SCAN", "starting_structure": "a calculated one from the Materials Project"}, "ground_state": {"method": "r²SCAN", "program": "dft", "energy_above_hull_meV_per_atom": 0, "magnetic_order": "antiferromagnetic"}, "notes_on_the_results": {"notes": ["With 2% less and more volume (steps of 0.02 in ln V), and the shape and atoms relaxed, in the same magnetic order, the pressure changes by +2.03 and −1.85 GPa, which is a bulk modulus of 96.9 GPa. Each 1% of volume changes a by 0.34% and c by 0.33%.", "The integral of the spin density's size, which is 0.13 μB per atom, changes by −1.01% when squeezed and by +0.90% when stretched, so d ln m/d ln V is 0.48.", "The remaining notes are on the crystal's structure and ground state.", "The ground state's bands, in r²SCAN, touch or overlap only slightly, and that functional can close a real gap."]}, "run_times": {"this_property": ["r²SCAN relaxation in a fixed cell, 5 runs (28 atoms, 196 k-points, spin-polarised): from 38 s (1 step) to 91 s (5 steps) on 16 vCPUs (AMD EPYC), summing to 5.8 min."]}}